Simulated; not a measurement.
{"formula": "YScO3", "space_group": "Pnma", "property": "barrier to an ion's migration", "of": {"ion": "Y", "charge": 3, "mechanism": "vacancy", "path": "the easiest"}, "method": {"name": "r²SCAN in a supercell, on paths from nudged elastic bands in the learned potential PET-MAD", "program": "The DFT code, with UPET 0.3.1 and ASE 3.30 for the paths"}, "notes": ["The barrier is the least energy, above the lowest form of one isolated vacancy, at which the hops that were found join into an endless path. The energy to make the vacancy, its binding to other defects, and zero-point motion are left out.", "The supercell has 80 atoms and repeats every 10.8 Å, with the crystal's lattice held. The vacancy is made by removing Y³⁺, against a uniform background charge, so no polaron goes with it. A real vacancy may take a lower charge than that.", "The potential's own values and the size corrections come from structures that the learned potential PET-MAD relaxed and DFT didn't. The potential was trained on r²SCAN, and has no notion of charge.", "Each energy has its own size correction, for the strain between the defect and its periodic copies, which the potential finds in a cell of 320 atoms. By a sum over point charges, the charge's interaction with its copies makes the barrier too high by about 1.7 eV divided by the static permittivity, which wasn't calculated.", "Fixed settings of the search for hops, unless a run says otherwise: BFGS relaxes the defect's forms to 0.015 eV/Å or for 150 steps, whichever comes first. A band starts with 5 to 9 images between its ends, and has springs of 1 eV/Å² and the improved tangent. FIRE moves it to 0.3 eV/Å or for 25 steps, and then, with its top image climbing and looser limits for the others, to 0.04 eV/Å or for 80 steps. A band that passes a resting place is split there. A top image that hasn't settled is then moved on its own, by BFGS. A hop is given up if its ends relax to other places, if over 0.12 eV/Å is left on its top image, or if an atom jumps over 2.2 Å between images. In a larger cell BFGS relaxes each form and saddle to 0.01 eV/Å or for 110 steps, with a saddle kept from moving along its band. Any band still running 120 minutes into the search is stopped, and so is any relaxation at 180 minutes.", "Fixed settings of DFT's correction of a hop: it takes up to 10 quasi-Newton steps, which start from the potential's force constants and move no atom over 0.2 Å. They end once the next is predicted to change the energy by under 0.02 eV, or 0.06 after the last that is allowed, and that change is added. A saddle whose first forces reach 0.15 eV/Å (rms) is also tested by a step off it, if any step is left.", "The remaining notes are on the crystal's structure and ground state.", "The gap in r²SCAN is typically 20 to 30% too narrow, by our tests."], "caution": "Some of these results are doubtful; see the notes after them.", "structure": {"cell": {"a": 5.712, "b": 7.911, "c": 5.421}, "sites": [["Y", "4c", 0.0631, 0.25, 0.4803], ["Sc", "4a", 0, 0, 0], ["O", "4c", 0.4433, 0.25, 0.6292], ["O", "8d", 0.1939, 0.5677, 0.691]], "relaxed_in": "r²SCAN", "starting_structure": "a calculated one from the Materials Project"}, "values": {"barrier_eV": 3.27, "path_crosses_the_crystal": "along a", "hops_calculated_in_DFT": [{"between": "two Y sites", "length_Å": 4.09, "direction": "along ⟨101⟩", "saddle_above_the_lowest_form_eV": 3.27}, {"between": "two Y sites", "length_Å": 4.03, "saddle_above_the_lowest_form_eV": 3.48}, {"between": "two Y sites", "length_Å": 3.79, "direction": "along ⟨101⟩", "saddle_above_the_lowest_form_eV": 3.68}], "neighbours_of_the_moving_ion": {"at_the_limiting_saddle": "4 O at 2.07 to 2.30 Å, 2 more O at 2.92 Å and 4 Sc at 2.98 to 3.10 Å", "nearest_other_atom_there": "O at 3.50 Å", "nearest_O_there_had_they_not_moved": "1.54 to 2.53 Å", "nearest_O_when_it_is_on_its_lattice_site": "6 at 2.22 to 2.54 Å"}, "size_correction_in_the_barrier_eV": 0.02, "by_the_learned_potential_alone": {"barrier_eV": 3.2, "energies_along_the_limiting_hop_without_size_correction_eV": [0.02, 0.23, 1.38, 3.19, 2.06, 1.4, 1.06, 0.4, 0.01], "limiting_hop_bows_by_Å": 0.6}}, "ground_state": {"method": "r²SCAN", "program": "dft", "energy_above_hull_meV_per_atom": 15, "magnetic_order": "none"}, "notes_on_the_results": {"notes": ["On the potential's vacancy and saddle, r²SCAN found forces of 0.08 eV/Å (rms). Relaxing them in r²SCAN moved atoms by up to 0.04 Å. That took 1 step for the vacancy and 1 step for the saddle.", "Joining hops into one network in all three directions takes 3.48 eV, by a calculation that rests partly on structures which only the potential relaxed.", "The potential's own barrier is rough, as any over 3 eV is, since a potential learns few cells that are so squeezed.", "In the supercell the potential has 3.19 eV for the saddle that limits its own easiest path, and on the same structures, with no atom moved, a second potential, PET-OMat, has 3.19 eV.", "The search follows a limited number of forms and hops, and can miss a lower path. Of 6 candidate hops, 3 were followed to a saddle."]}, "run_times": {"this_property": ["The learned potential PET-MAD, relaxations and nudged elastic bands for a vacancy's hops (79 atoms, at least 3 paths, minima and saddles relaxed again with 319 atoms): 5.7 min on 16 vCPUs (Intel Xeon).", "The learned potential PET-MAD, finite-difference Hessian to precondition DFT's steps, 4 runs (79 atoms): 70 to 86 s each on 4 vCPUs (AMD EPYC), summing to 5.3 min.", "r²SCAN single point, 8 runs (79 atoms, 1 k-point, charged cell): 17 to 28 s each on 4 vCPUs, summing to 2.9 min.", "Together these used 2.1 vCPU-hours."]}}